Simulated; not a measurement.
{"formula": "MgHgSe2", "space_group": "Pmn2_1", "property": "Seebeck coefficient against doping and temperature", "of": {"carriers": "holes"}, "method": {"name": "Boltzmann equation at a constant relaxation time, on r²SCAN's bands with spin–orbit coupling and without rVV10", "program": "The DFT code and BoltzTraP2 26.3.1", "known_error": "In our tests on 18 doped crystals with gaps under 1 eV in r²SCAN, it missed 76 measured coefficients by 24 μV/K in the median, and nine in ten by under 100."}, "notes": ["BoltzTraP2 interpolated the bands from 177 k-points that symmetry leaves distinct, and misses further points near the edges by about 1 meV.", "Each mass is that of one parabolic band with as many holes and the same conductivity or Seebeck coefficient. Those are of the holes alone, and count the undoped crystal's own among them.", "The values without an axis are for grains of all orientations side by side.", "While one sign of carrier conducts, the coefficient depends on how the relaxation time changes with energy, and not on its length. The second set of values has scattering in proportion to the density of states, which in doped crystals missed measurements by more, nearly always falling short, and sometimes had the wrong sign.", "Doping only moves the Fermi level in the static crystal's bands, which is crude at 10²¹ per cm³. Phonon drag and polarons are left out, and whether the crystal can be so doped or so heated isn't calculated.", "The remaining notes are on the crystal's structure and ground state.", "Without spin–orbit coupling, a narrow gap in r²SCAN+rVV10 of a compound of Sb, Te, Hg or Tl can be too wide as well as too narrow."], "caution": "Some of these results are doubtful; see the notes after them.", "structure": {"cell": {"a": 4.292, "b": 7.333, "c": 6.979}, "sites": [["Mg", "2a", 0, 0.0803, 0], ["Hg", "2a", 0, 0.4085, 0.4966], ["Se", "2a", 0, 0.0663, 0.3677], ["Se", "2a", 0, 0.4105, 0.8789]], "relaxed_in": "r²SCAN+rVV10", "starting_structure": "a calculated one from the Alexandria database"}, "values": {"net_doping_per_cm3": [1e+18, 1e+19, 1e+20, 1e+21], "seebeck_coefficient_microvolt_per_K": {"300 K": [448, 257, 107, 35], "600 K": [563, 368, 188, 73], "900 K": [493, 436, 250, 110]}, "seebeck_coefficient_with_scattering_by_density_of_states_microvolt_per_K": {"300 K": [367, 179, 43, 10], "600 K": [476, 283, 109, 19], "900 K": [-260, 324, 164, 37]}, "seebeck_coefficient_by_axis_microvolt_per_K": {"a": {"300 K": [440, 249, 97, 29], "600 K": [550, 354, 174, 62], "900 K": [528, 420, 233, 96]}, "b": {"300 K": [461, 272, 117, 39], "600 K": [573, 377, 194, 76], "900 K": [252, 441, 257, 120]}, "c": {"300 K": [485, 294, 141, 46], "600 K": [612, 415, 231, 91], "900 K": [511, 481, 291, 129]}}, "conductivity_over_relaxation_time_1e18_per_ohm_m_s": {"300 K": [0.054, 0.52, 3.9, 20], "600 K": [0.037, 0.36, 3.2, 20], "900 K": [0.033, 0.29, 2.7, 19]}, "conductivity_over_relaxation_time_by_axis_1e18_per_ohm_m_s": {"a": {"300 K": [0.13, 1.2, 8.6, 35], "600 K": [0.081, 0.79, 6.7, 34], "900 K": [0.064, 0.58, 5.3, 33]}, "b": {"300 K": [0.012, 0.12, 1.0, 5.7], "600 K": [0.0095, 0.094, 0.85, 5.5], "900 K": [0.011, 0.077, 0.72, 5.4]}, "c": {"300 K": [0.021, 0.21, 2.1, 20], "600 K": [0.021, 0.21, 2.1, 20], "900 K": [0.024, 0.2, 2.0, 19]}}, "undoped_seebeck_coefficient_microvolt_per_K": {"600 K": -485, "900 K": -350}, "undoped_seebeck_coefficient_with_scattering_by_density_of_states_microvolt_per_K": {"600 K": -706, "900 K": -472}, "undoped_seebeck_coefficient_by_axis_microvolt_per_K": {"a": {"600 K": -321, "900 K": -256}, "b": {"600 K": -693, "900 K": -487}, "c": {"600 K": -566, "900 K": -370}}, "undoped_conductivity_over_relaxation_time_1e18_per_ohm_m_s": {"600 K": 0.001, "900 K": 0.028}, "undoped_conductivity_over_relaxation_time_by_axis_1e18_per_ohm_m_s": {"a": {"600 K": 0.0014, "900 K": 0.039}, "b": {"600 K": 0.00081, "900 K": 0.023}, "c": {"600 K": 0.00079, "900 K": 0.023}}, "undoped_carriers_of_each_sign_per_cm3": {"600 K": 4500000000000000.0, "900 K": 1.4e+17}, "fermi_level_below_the_valence_band_top_eV": {"300 K": [-0.07, -0.01, 0.08, 0.29], "600 K": [-0.21, -0.09, 0.04, 0.28], "900 K": [-0.38, -0.2, -0.01, 0.25]}, "conductivity_mass_in_electron_masses": {"300 K": [0.52, 0.55, 0.72, 1.4], "600 K": [0.76, 0.77, 0.88, 1.4], "900 K": [0.98, 0.98, 1.1, 1.5]}, "seebeck_mass_in_electron_masses": {"300 K": [0.7, 0.72, 0.84, 1.2], "600 K": [0.86, 0.87, 0.93, 1.3], "900 K": [1.0, 1.0, 1.0, 1.3]}, "highest_power_factor_over_relaxation_time_1e10_W_per_m_K2_s": {"300 K": 4.6, "600 K": 12, "900 K": 23}, "doping_at_that_power_factor_per_cm3": {"300 K": 6e+19, "600 K": 2e+20, "900 K": 1e+21}, "seebeck_coefficient_at_that_power_factor_microvolt_per_K": {"300 K": 137, "600 K": 140, "900 K": 110}, "gap_of_these_bands_eV": 0.84}, "ground_state": {"method": "r²SCAN+rVV10", "program": "dft", "energy_above_hull_meV_per_atom": 35, "magnetic_order": "none"}, "notes_on_the_results": {"notes": ["The undoped crystal's own electrons and holes change the coefficient by 10 μV/K or more up to 10¹⁸ per cm³ at 900 K, and the second set's often at heavier doping and lower temperature too. Those values hang on the gap, and on giving electrons and holes the same relaxation time. r²SCAN usually makes a gap too narrow. HSE06 gives these bands a gap of 1.28 eV.", "The bands have a gap of 0.84 eV, against a gap of 0.88 eV without spin–orbit coupling.", "Within 0.3 eV of their top, the valence bands have maxima at Γ (one valley) and at Γ (one valley, 0.24 eV lower).", "The undoped values hang on the gap, and the coefficient above all on the assumption that electrons and holes have the same relaxation time. At 600 K they hold only for a perfect crystal, since a real one's defects can outnumber so few carriers. At 300 K the gap is too wide for the sums to give them.", "The highest power factor is sought among the dopings of 10¹⁷ to 10²¹ per cm³ that give the coefficient the carriers' own sign, and leave the Fermi level within 0.5 eV of the gap. At 900 K it is still rising at one of those limits."]}, "run_times": {"this_property": ["r²SCAN single point, 2 runs (8 atoms): 12 s (54 k-points) and 18 s (168 k-points) on 4 vCPUs (AMD EPYC).", "r²SCAN single point with band energies (8 atoms, 108 k-points, bands at 135 k-points): 16 s on 16 vCPUs (AMD EPYC).", "r²SCAN single point with band energies (8 atoms, 108 k-points, bands at 4 k-points): 14 s on 4 vCPUs (AMD EPYC).", "r²SCAN+SOC single point with band energies, 4 runs (8 atoms, 90 k-points): from 25 s (bands at 33 k-points) to 43 s (bands at 40 k-points) on 16 vCPUs (Intel Xeon), summing to 2.4 min.", "BoltzTraP2, band interpolation and Boltzmann transport (8 atoms, 12 bands, 177 irreducible k-points): 8 s on 4 vCPUs (AMD EPYC).", "BoltzTraP2, band interpolation and search for valleys (8 atoms, 12 bands, 177 irreducible k-points): 6 s on 4 vCPUs (AMD EPYC).", "Together these used 47 vCPU-minutes."]}}